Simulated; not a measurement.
{"formula": "Li4FeTaO6", "space_group": "C2", "property": "effective masses", "method": {"name": "r²SCAN+U without spin–orbit coupling or phonons, as the bare bands' conductivity masses, averaged over each edge's carriers at 300 K", "program": "The DFT code and BoltzTraP2 26.3.1"}, "notes": ["A carrier's mass is the harmonic mean over directions.", "The distance to the next band is the least at one k-point, among the states within 0.1 eV of the edge.", "The masses are averaged over magnetic domains.", "The moments are held in their order, which a real crystal may have lost at 300 K. Another order, even of nearly the same energy, can halve or double a heavy mass.", "These masses can depend strongly on the U, and with the same U two codes differed by a quarter in one of our tests. Real carriers in such a crystal may hop as small polarons, which are left out.", "The remaining notes are on the crystal's structure and ground state.", "In our tests on oxides, the gap in r²SCAN with a U missed measured ones by 0.5 eV on average, and was about as often too wide as too narrow.", "r²SCAN+U can choose the wrong magnetic order, or give one to a crystal that really has none."], "caution": "Some of these results are doubtful; see the notes after them.", "structure": {"cell": {"a": 5.157, "b": 8.901, "c": 5.132, "beta": 109.81}, "sites": [["Li", "2a", 0, 0, 0], ["Li", "2a", 0, 0.317, 0], ["Li", "2a", 0, 0.6715, 0], ["Li", "2b", 0, 0.1607, 0.5], ["Fe", "2b", 0, 0.8293, 0.5], ["Ta", "2b", 0, 0.4944, 0.5], ["O", "4c", 0.2252, 0.6586, 0.7355], ["O", "4c", 0.2421, 0.4869, 0.2707], ["O", "4c", 0.2505, 0.839, 0.2675]], "relaxed_in": "r²SCAN+U (U = 2.5 eV on Fe)", "starting_structure": "a calculated one from the Open Quantum Materials Database"}, "values": {"electron_mass_mₑ": 23, "electron_masses_by_direction_mₑ": {"along b": 16, "at 10° from c": 26, "at 10° from the normal to the bc plane": 33}, "electron_density_of_states_mass_mₑ": 20, "effective_density_of_conduction_states_at_300_K_per_cm3": 2.2e+21, "distance_to_the_next_conduction_band_of_its_spin_eV": 0.01, "hole_mass_mₑ": 4.6, "hole_masses_by_direction_mₑ": {"along b": 4.0, "at 11° from [101]": 4.1, "at 11° from [10−1]": 6.5}, "hole_density_of_states_mass_mₑ": 6.5, "effective_density_of_valence_states_at_300_K_per_cm3": 4.1e+20, "distance_to_the_next_valence_band_of_its_spin_eV": 0.03}, "ground_state": {"method": "r²SCAN+U", "program": "dft", "energy_above_hull_meV_per_atom": 18, "magnetic_order": "antiferromagnetic"}, "notes_on_the_results": {"notes": ["The magnetic cell is twice as large as the crystal's primitive cell. That folds the bands, so the next band can be the same one, brought from another wavevector."], "on_the_method": {"known_error": "We have no test on magnets or on bands as narrow as its electrons' and holes', whose masses depend strongly on the functional and the U, and whose real carriers often hop as small polarons."}}, "run_times": {"this_property": ["r²SCAN+U single point with band energies, 5 runs (24 atoms, 180 k-points, spin-polarised): from 21 s (bands at 1 k-point) to 3.1 min (bands at 320 k-points) on 16 vCPUs, summing to 7.2 min.", "BoltzTraP2, band interpolation and Boltzmann transport (24 atoms, 10 bands, 381 irreducible k-points): 6 s on 4 vCPUs (Intel Xeon).", "Together these used 1.9 vCPU-hours."]}}